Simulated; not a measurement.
{"series": "X• + H₂ → X–H + H (X is the site's own atom), at the dangling bond that H123 leaves in a stack of SiO₂ on Si(110), and in stacks of the same bonding, by the channel's share of Ge", "what_changes": "the channel's share of Ge", "about": "These values are gathered from the members' own records, and the series may have further members that aren't given here. A pair of members is compared in the methods that have both. The methods disagree on it if two put it in opposite orders, each by more than any stated margin, and it's otherwise too close to tell if one is within that margin. Signs are counted likewise. A percentage is null where the mean size is within the margin. Agreement between methods doesn't show that they're right.", "quantities": [{"quantity": "the barrier from the start, in eV", "methods_and_checks": ["Plane-wave PAW DFT, with waves that fade out about a cutoff of 510 eV and end at 561, the one k-point (¼, ¼, ¼) and 0.01 eV of Gaussian smearing. A learned potential proposed each route, and r²SCAN and HSE06 each relaxed its ends and its elastic band, unless a member's note says otherwise. The other hybrids are single points on HSE06's path, and the other functionals on r²SCAN's. Each member has its own lowest route, so the partner atoms can differ, as well as what the series changes. A route has a start and an end. Each is this route's own local minimum, with the reactants or the products side by side, and their lowest form can lie well under it. A site alone was relaxed once from the clean stack's structure, with no search for lower forms. Against 10 measured activation energies of H₂'s reaction with dangling bonds and of the H's loss, with zero-point terms, HSE06 was 0.35 eV off on average (16% of their size). That missed our marks, but beat predicting no change between like cases. The others' mean misses were: HISS 0.36 eV (17%), r²SCAN 0.39 eV (18%). At the Si and Ge of a channel, its barriers counted from H₂ in the gas were on average 0.33 eV too low (21%), and its energies to free an H atom 0.48 eV too high (18%). Some of the measured barriers count from H₂ dissolved in the oxide, which could move that first error by 0.1 eV (6%) either way. Those are all in Si, SiGe, SiC or SiO₂, and no other material's, passivant's or step's energy was checked."], "members": [{"member": "0%: a dangling bond on Si, backed by two O and one Si, with Si", "note": "In HSE06 and r²SCAN the H that is given off ends bonded to Si113, and not as a free atom.", "HSE06": 0.84, "HISS": 0.81, "LC-ωPBE": 0.78, "r²SCAN": 0.82, "r²SCAN+rVV10": 0.83, "RPBE": 1.02}, {"member": "25%: a dangling bond on Si, backed by two O and one Si, with Si₀.₇₅Ge₀.₂₅", "note": "In HSE06 and r²SCAN the H that is given off ends bonded to Si113, and not as a free atom.", "HSE06": 0.86, "HISS": 0.83, "LC-ωPBE": 0.8, "r²SCAN": 0.84, "r²SCAN+rVV10": 0.85, "RPBE": 1.04}], "agreement": {"margin": 0.05, "all methods": {"on_each_member's_sign": {"agree": 2, "disagree": 0}, "on_each_pair's_order": {"agree": 0, "disagree": 0, "too_close_to_tell": 1}}, "HISS against HSE06": {"on_each_member's_sign": {"agree": 2, "disagree": 0}, "on_each_pair's_order": {"agree": 0, "disagree": 0, "too_close_to_tell": 1}, "mean_difference": -0.03, "mean_absolute_difference_as_percent_of_the_mean_size": 3.5, "mean_absolute_difference_in_changes_between_members_as_percent_of_their_mean_size": null}, "LC-ωPBE against HSE06": {"on_each_member's_sign": {"agree": 2, "disagree": 0}, "on_each_pair's_order": {"agree": 0, "disagree": 0, "too_close_to_tell": 1}, "mean_difference": -0.06, "mean_absolute_difference_as_percent_of_the_mean_size": 7.1, "mean_absolute_difference_in_changes_between_members_as_percent_of_their_mean_size": null}, "r²SCAN against HSE06": {"on_each_member's_sign": {"agree": 2, "disagree": 0}, "on_each_pair's_order": {"agree": 0, "disagree": 0, "too_close_to_tell": 1}, "mean_difference": -0.02, "mean_absolute_difference_as_percent_of_the_mean_size": 2.4, "mean_absolute_difference_in_changes_between_members_as_percent_of_their_mean_size": null}, "r²SCAN+rVV10 against HSE06": {"on_each_member's_sign": {"agree": 2, "disagree": 0}, "on_each_pair's_order": {"agree": 0, "disagree": 0, "too_close_to_tell": 1}, "mean_difference": -0.01, "mean_absolute_difference_as_percent_of_the_mean_size": 1.2, "mean_absolute_difference_in_changes_between_members_as_percent_of_their_mean_size": null}, "RPBE against HSE06": {"on_each_member's_sign": {"agree": 2, "disagree": 0}, "on_each_pair's_order": {"agree": 0, "disagree": 0, "too_close_to_tell": 1}, "mean_difference": 0.18, "mean_absolute_difference_as_percent_of_the_mean_size": 21.2, "mean_absolute_difference_in_changes_between_members_as_percent_of_their_mean_size": null}}}, {"quantity": "the reverse barrier, in eV", "methods_and_checks": ["Plane-wave PAW DFT, with waves that fade out about a cutoff of 510 eV and end at 561, the one k-point (¼, ¼, ¼) and 0.01 eV of Gaussian smearing. A learned potential proposed each route, and r²SCAN and HSE06 each relaxed its ends and its elastic band, unless a member's note says otherwise. The other hybrids are single points on HSE06's path, and the other functionals on r²SCAN's. Each member has its own lowest route, so the partner atoms can differ, as well as what the series changes. A route has a start and an end. Each is this route's own local minimum, with the reactants or the products side by side, and their lowest form can lie well under it. A site alone was relaxed once from the clean stack's structure, with no search for lower forms. Against 10 measured activation energies of H₂'s reaction with dangling bonds and of the H's loss, with zero-point terms, HSE06 was 0.35 eV off on average (16% of their size). That missed our marks, but beat predicting no change between like cases. The others' mean misses were: HISS 0.36 eV (17%), r²SCAN 0.39 eV (18%). At the Si and Ge of a channel, its barriers counted from H₂ in the gas were on average 0.33 eV too low (21%), and its energies to free an H atom 0.48 eV too high (18%). Some of the measured barriers count from H₂ dissolved in the oxide, which could move that first error by 0.1 eV (6%) either way. Those are all in Si, SiGe, SiC or SiO₂, and no other material's, passivant's or step's energy was checked."], "members": [{"member": "0%: a dangling bond on Si, backed by two O and one Si, with Si", "note": "In HSE06 and r²SCAN the H that is given off ends bonded to Si113, and not as a free atom.", "HSE06": 0.82, "HISS": 0.74, "LC-ωPBE": 0.65, "r²SCAN": 0.78, "r²SCAN+rVV10": 0.76, "RPBE": 0.94}, {"member": "25%: a dangling bond on Si, backed by two O and one Si, with Si₀.₇₅Ge₀.₂₅", "note": "In HSE06 and r²SCAN the H that is given off ends bonded to Si113, and not as a free atom.", "HSE06": 0.89, "HISS": 0.81, "LC-ωPBE": 0.7, "r²SCAN": 0.85, "r²SCAN+rVV10": 0.83, "RPBE": 1.01}], "agreement": {"margin": 0.05, "all methods": {"on_each_member's_sign": {"agree": 2, "disagree": 0}, "on_each_pair's_order": {"agree": 0, "disagree": 0, "too_close_to_tell": 1}}, "HISS against HSE06": {"on_each_member's_sign": {"agree": 2, "disagree": 0}, "on_each_pair's_order": {"agree": 1, "disagree": 0}, "mean_difference": -0.08, "mean_absolute_difference_as_percent_of_the_mean_size": 9.4, "mean_absolute_difference_in_changes_between_members_as_percent_of_their_mean_size": 0.0}, "LC-ωPBE against HSE06": {"on_each_member's_sign": {"agree": 2, "disagree": 0}, "on_each_pair's_order": {"agree": 0, "disagree": 0, "too_close_to_tell": 1}, "mean_difference": -0.18, "mean_absolute_difference_as_percent_of_the_mean_size": 21.1, "mean_absolute_difference_in_changes_between_members_as_percent_of_their_mean_size": 28.6}, "r²SCAN against HSE06": {"on_each_member's_sign": {"agree": 2, "disagree": 0}, "on_each_pair's_order": {"agree": 1, "disagree": 0}, "mean_difference": -0.04, "mean_absolute_difference_as_percent_of_the_mean_size": 4.7, "mean_absolute_difference_in_changes_between_members_as_percent_of_their_mean_size": 0.0}, "r²SCAN+rVV10 against HSE06": {"on_each_member's_sign": {"agree": 2, "disagree": 0}, "on_each_pair's_order": {"agree": 1, "disagree": 0}, "mean_difference": -0.06, "mean_absolute_difference_as_percent_of_the_mean_size": 7.0, "mean_absolute_difference_in_changes_between_members_as_percent_of_their_mean_size": 0.0}, "RPBE against HSE06": {"on_each_member's_sign": {"agree": 2, "disagree": 0}, "on_each_pair's_order": {"agree": 1, "disagree": 0}, "mean_difference": 0.12, "mean_absolute_difference_as_percent_of_the_mean_size": 14.0, "mean_absolute_difference_in_changes_between_members_as_percent_of_their_mean_size": 0.0}}}, {"quantity": "the reaction energy, in eV", "methods_and_checks": ["Plane-wave PAW DFT, with waves that fade out about a cutoff of 510 eV and end at 561, the one k-point (¼, ¼, ¼) and 0.01 eV of Gaussian smearing. A learned potential proposed each route, and r²SCAN and HSE06 each relaxed its ends and its elastic band, unless a member's note says otherwise. The other hybrids are single points on HSE06's path, and the other functionals on r²SCAN's. Each member has its own lowest route, so the partner atoms can differ, as well as what the series changes. A route has a start and an end. Each is this route's own local minimum, with the reactants or the products side by side, and their lowest form can lie well under it. A site alone was relaxed once from the clean stack's structure, with no search for lower forms. Against 10 measured activation energies of H₂'s reaction with dangling bonds and of the H's loss, with zero-point terms, HSE06 was 0.35 eV off on average (16% of their size). That missed our marks, but beat predicting no change between like cases. The others' mean misses were: HISS 0.36 eV (17%), r²SCAN 0.39 eV (18%). At the Si and Ge of a channel, its barriers counted from H₂ in the gas were on average 0.33 eV too low (21%), and its energies to free an H atom 0.48 eV too high (18%). Some of the measured barriers count from H₂ dissolved in the oxide, which could move that first error by 0.1 eV (6%) either way. Those are all in Si, SiGe, SiC or SiO₂, and no other material's, passivant's or step's energy was checked."], "members": [{"member": "0%: a dangling bond on Si, backed by two O and one Si, with Si", "note": "In HSE06 and r²SCAN the H that is given off ends bonded to Si113, and not as a free atom.", "HSE06": 0.02, "HISS": 0.07, "LC-ωPBE": 0.13, "r²SCAN": 0.04, "r²SCAN+rVV10": 0.06, "RPBE": 0.08}, {"member": "25%: a dangling bond on Si, backed by two O and one Si, with Si₀.₇₅Ge₀.₂₅", "note": "In HSE06 and r²SCAN the H that is given off ends bonded to Si113, and not as a free atom.", "HSE06": -0.02, "HISS": 0.02, "LC-ωPBE": 0.09, "r²SCAN": -0.01, "r²SCAN+rVV10": 0.02, "RPBE": 0.03}], "agreement": {"margin": 0.05, "all methods": {"on_each_member's_sign": {"agree": 0, "disagree": 0, "too_close_to_tell": 2}, "on_each_pair's_order": {"agree": 0, "disagree": 0, "too_close_to_tell": 1}}, "HISS against HSE06": {"on_each_member's_sign": {"agree": 0, "disagree": 0, "too_close_to_tell": 2}, "on_each_pair's_order": {"agree": 0, "disagree": 0, "too_close_to_tell": 1}, "mean_difference": 0.045, "mean_absolute_difference_as_percent_of_the_mean_size": null, "mean_absolute_difference_in_changes_between_members_as_percent_of_their_mean_size": null}, "LC-ωPBE against HSE06": {"on_each_member's_sign": {"agree": 0, "disagree": 0, "too_close_to_tell": 2}, "on_each_pair's_order": {"agree": 0, "disagree": 0, "too_close_to_tell": 1}, "mean_difference": 0.11, "mean_absolute_difference_as_percent_of_the_mean_size": null, "mean_absolute_difference_in_changes_between_members_as_percent_of_their_mean_size": null}, "r²SCAN against HSE06": {"on_each_member's_sign": {"agree": 0, "disagree": 0, "too_close_to_tell": 2}, "on_each_pair's_order": {"agree": 0, "disagree": 0, "too_close_to_tell": 1}, "mean_difference": 0.015, "mean_absolute_difference_as_percent_of_the_mean_size": null, "mean_absolute_difference_in_changes_between_members_as_percent_of_their_mean_size": null}, "r²SCAN+rVV10 against HSE06": {"on_each_member's_sign": {"agree": 0, "disagree": 0, "too_close_to_tell": 2}, "on_each_pair's_order": {"agree": 0, "disagree": 0, "too_close_to_tell": 1}, "mean_difference": 0.04, "mean_absolute_difference_as_percent_of_the_mean_size": null, "mean_absolute_difference_in_changes_between_members_as_percent_of_their_mean_size": null}, "RPBE against HSE06": {"on_each_member's_sign": {"agree": 0, "disagree": 0, "too_close_to_tell": 2}, "on_each_pair's_order": {"agree": 0, "disagree": 0, "too_close_to_tell": 1}, "mean_difference": 0.055, "mean_absolute_difference_as_percent_of_the_mean_size": null, "mean_absolute_difference_in_changes_between_members_as_percent_of_their_mean_size": null}}}, {"quantity": "the top's height over the separated reactants, with the site neutral, any molecule in the gas and any carrier at the band edge of the material that each member names, in eV", "methods_and_checks": ["Plane-wave PAW DFT, with waves that fade out about a cutoff of 510 eV and end at 561, the one k-point (¼, ¼, ¼) and 0.01 eV of Gaussian smearing. A learned potential proposed each route, and r²SCAN and HSE06 each relaxed its ends and its elastic band, unless a member's note says otherwise. The other hybrids are single points on HSE06's path, and the other functionals on r²SCAN's. Each member has its own lowest route, so the partner atoms can differ, as well as what the series changes. A route has a start and an end. Each is this route's own local minimum, with the reactants or the products side by side, and their lowest form can lie well under it. A site alone was relaxed once from the clean stack's structure, with no search for lower forms. Against 10 measured activation energies of H₂'s reaction with dangling bonds and of the H's loss, with zero-point terms, HSE06 was 0.35 eV off on average (16% of their size). That missed our marks, but beat predicting no change between like cases. The others' mean misses were: HISS 0.36 eV (17%), r²SCAN 0.39 eV (18%). At the Si and Ge of a channel, its barriers counted from H₂ in the gas were on average 0.33 eV too low (21%), and its energies to free an H atom 0.48 eV too high (18%). Some of the measured barriers count from H₂ dissolved in the oxide, which could move that first error by 0.1 eV (6%) either way. Those are all in Si, SiGe, SiC or SiO₂, and no other material's, passivant's or step's energy was checked."], "members": [{"member": "0%: a dangling bond on Si, backed by two O and one Si, with Si", "note": "In HSE06 and r²SCAN the H that is given off ends bonded to Si113, and not as a free atom.", "HSE06": 1.0, "HISS": 0.93, "LC-ωPBE": 0.95, "r²SCAN": 0.91, "r²SCAN+rVV10": 0.82, "RPBE": 1.4}, {"member": "25%: a dangling bond on Si, backed by two O and one Si, with Si₀.₇₅Ge₀.₂₅", "note": "In HSE06 and r²SCAN the H that is given off ends bonded to Si113, and not as a free atom.", "HSE06": 1.02, "HISS": 0.95, "LC-ωPBE": 0.96, "r²SCAN": 0.93, "r²SCAN+rVV10": 0.84, "RPBE": 1.42}], "agreement": {"margin": 0.05, "all methods": {"on_each_member's_sign": {"agree": 2, "disagree": 0}, "on_each_pair's_order": {"agree": 0, "disagree": 0, "too_close_to_tell": 1}}, "HISS against HSE06": {"on_each_member's_sign": {"agree": 2, "disagree": 0}, "on_each_pair's_order": {"agree": 0, "disagree": 0, "too_close_to_tell": 1}, "mean_difference": -0.07, "mean_absolute_difference_as_percent_of_the_mean_size": 6.9, "mean_absolute_difference_in_changes_between_members_as_percent_of_their_mean_size": null}, "LC-ωPBE against HSE06": {"on_each_member's_sign": {"agree": 2, "disagree": 0}, "on_each_pair's_order": {"agree": 0, "disagree": 0, "too_close_to_tell": 1}, "mean_difference": -0.055, "mean_absolute_difference_as_percent_of_the_mean_size": 5.4, "mean_absolute_difference_in_changes_between_members_as_percent_of_their_mean_size": null}, "r²SCAN against HSE06": {"on_each_member's_sign": {"agree": 2, "disagree": 0}, "on_each_pair's_order": {"agree": 0, "disagree": 0, "too_close_to_tell": 1}, "mean_difference": -0.09, "mean_absolute_difference_as_percent_of_the_mean_size": 8.9, "mean_absolute_difference_in_changes_between_members_as_percent_of_their_mean_size": null}, "r²SCAN+rVV10 against HSE06": {"on_each_member's_sign": {"agree": 2, "disagree": 0}, "on_each_pair's_order": {"agree": 0, "disagree": 0, "too_close_to_tell": 1}, "mean_difference": -0.18, "mean_absolute_difference_as_percent_of_the_mean_size": 17.8, "mean_absolute_difference_in_changes_between_members_as_percent_of_their_mean_size": null}, "RPBE against HSE06": {"on_each_member's_sign": {"agree": 2, "disagree": 0}, "on_each_pair's_order": {"agree": 0, "disagree": 0, "too_close_to_tell": 1}, "mean_difference": 0.4, "mean_absolute_difference_as_percent_of_the_mean_size": 39.6, "mean_absolute_difference_in_changes_between_members_as_percent_of_their_mean_size": null}}}, {"quantity": "the reaction energy between the separated reactants and products, in eV", "methods_and_checks": ["Plane-wave PAW DFT, with waves that fade out about a cutoff of 510 eV and end at 561, the one k-point (¼, ¼, ¼) and 0.01 eV of Gaussian smearing. A learned potential proposed each route, and r²SCAN and HSE06 each relaxed its ends and its elastic band, unless a member's note says otherwise. The other hybrids are single points on HSE06's path, and the other functionals on r²SCAN's. Each member has its own lowest route, so the partner atoms can differ, as well as what the series changes. A route has a start and an end. Each is this route's own local minimum, with the reactants or the products side by side, and their lowest form can lie well under it. A site alone was relaxed once from the clean stack's structure, with no search for lower forms. Against 10 measured activation energies of H₂'s reaction with dangling bonds and of the H's loss, with zero-point terms, HSE06 was 0.35 eV off on average (16% of their size). That missed our marks, but beat predicting no change between like cases. The others' mean misses were: HISS 0.36 eV (17%), r²SCAN 0.39 eV (18%). At the Si and Ge of a channel, its barriers counted from H₂ in the gas were on average 0.33 eV too low (21%), and its energies to free an H atom 0.48 eV too high (18%). Some of the measured barriers count from H₂ dissolved in the oxide, which could move that first error by 0.1 eV (6%) either way. Those are all in Si, SiGe, SiC or SiO₂, and no other material's, passivant's or step's energy was checked."], "members": [{"member": "0%: a dangling bond on Si, backed by two O and one Si, with Si", "note": "In HSE06 and r²SCAN the H that is given off ends bonded to Si113, and not as a free atom.", "HSE06": 0.72, "HISS": 0.63, "LC-ωPBE": 0.62, "r²SCAN": 0.84, "r²SCAN+rVV10": 0.81, "RPBE": 0.98}, {"member": "25%: a dangling bond on Si, backed by two O and one Si, with Si₀.₇₅Ge₀.₂₅", "note": "In HSE06 and r²SCAN the H that is given off ends bonded to Si113, and not as a free atom.", "HSE06": 0.73, "HISS": 0.64, "LC-ωPBE": 0.62, "r²SCAN": 0.85, "r²SCAN+rVV10": 0.83, "RPBE": 1.0}], "agreement": {"margin": 0.05, "all methods": {"on_each_member's_sign": {"agree": 2, "disagree": 0}, "on_each_pair's_order": {"agree": 0, "disagree": 0, "too_close_to_tell": 1}}, "HISS against HSE06": {"on_each_member's_sign": {"agree": 2, "disagree": 0}, "on_each_pair's_order": {"agree": 0, "disagree": 0, "too_close_to_tell": 1}, "mean_difference": -0.09, "mean_absolute_difference_as_percent_of_the_mean_size": 12.4, "mean_absolute_difference_in_changes_between_members_as_percent_of_their_mean_size": null}, "LC-ωPBE against HSE06": {"on_each_member's_sign": {"agree": 2, "disagree": 0}, "on_each_pair's_order": {"agree": 0, "disagree": 0, "too_close_to_tell": 1}, "mean_difference": -0.105, "mean_absolute_difference_as_percent_of_the_mean_size": 14.5, "mean_absolute_difference_in_changes_between_members_as_percent_of_their_mean_size": null}, "r²SCAN against HSE06": {"on_each_member's_sign": {"agree": 2, "disagree": 0}, "on_each_pair's_order": {"agree": 0, "disagree": 0, "too_close_to_tell": 1}, "mean_difference": 0.12, "mean_absolute_difference_as_percent_of_the_mean_size": 16.6, "mean_absolute_difference_in_changes_between_members_as_percent_of_their_mean_size": null}, "r²SCAN+rVV10 against HSE06": {"on_each_member's_sign": {"agree": 2, "disagree": 0}, "on_each_pair's_order": {"agree": 0, "disagree": 0, "too_close_to_tell": 1}, "mean_difference": 0.095, "mean_absolute_difference_as_percent_of_the_mean_size": 13.1, "mean_absolute_difference_in_changes_between_members_as_percent_of_their_mean_size": null}, "RPBE against HSE06": {"on_each_member's_sign": {"agree": 2, "disagree": 0}, "on_each_pair's_order": {"agree": 0, "disagree": 0, "too_close_to_tell": 1}, "mean_difference": 0.265, "mean_absolute_difference_as_percent_of_the_mean_size": 36.6, "mean_absolute_difference_in_changes_between_members_as_percent_of_their_mean_size": null}}}]}